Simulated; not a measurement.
{"formula": "K2TlCrCl6", "space_group": "P2_1/c", "property": "effective masses", "method": {"name": "r²SCAN+U+rVV10 without spin–orbit coupling or phonons, as the bare bands' conductivity masses, averaged over each edge's carriers at 300 K", "program": "The DFT code and BoltzTraP2 26.3.1"}, "notes": ["A carrier's mass is the harmonic mean over directions.", "The distance to the next band is the least at one k-point, among the states within 0.1 eV of the edge.", "Spin–orbit coupling on its heavy atoms can change the masses markedly.", "The moments are held in their order, which a real crystal may have lost at 300 K. Another order, even of nearly the same energy, can halve or double a heavy mass.", "Values are capped at 50 mₑ. A heavier mass is only rough, and the interpolation's noise can make it far too light.", "These masses can depend strongly on the U, and with the same U two codes differed by a quarter in one of our tests. Real carriers in such a crystal may hop as small polarons, which are left out.", "The remaining notes are on the crystal's structure and ground state.", "In our tests on five chlorides and bromides, the gap in r²SCAN with a U was up to 1.5 eV too narrow.", "r²SCAN+U+rVV10 can choose the wrong magnetic order, or give one to a crystal that really has none."], "caution": "Some of these results are doubtful; see the notes after them.", "structure": {"cell": {"a": 7.002, "b": 7.67, "c": 12.527, "beta": 125.37}, "sites": [["K", "4e", 0.287, 0.0856, 0.7522], ["Tl", "2a", 0, 0, 0], ["Cr", "2d", 0.5, 0, 0.5], ["Cl", "4e", 0.1659, 0.0408, 0.2841], ["Cl", "4e", 0.2688, 0.6566, 0.0495], ["Cl", "4e", 0.4173, 0.2337, 0.0632]], "relaxed_in": "r²SCAN+U+rVV10 (U = 1 eV on Cr)", "starting_structure": "a calculated one from the Alexandria database"}, "values": {"electron_mass_mₑ": 30, "electron_masses_by_direction_mₑ": {"along b": 15, "at 4° from the normal to the bc plane": 41, "at 4° from c": "over 50"}, "electron_density_of_states_mass_mₑ": 12, "effective_density_of_conduction_states_at_300_K_per_cm3": 1e+21, "distance_to_the_next_conduction_band_of_its_spin_eV": 0.0, "hole_mass_mₑ": 6.3, "hole_masses_by_direction_mₑ": {"at 16° from the normal to the bc plane": 4.8, "along b": 6.8, "at 16° from c": 8.3}, "hole_density_of_states_mass_mₑ": 9.4, "effective_density_of_valence_states_at_300_K_per_cm3": 7.2e+20, "distance_to_the_next_valence_band_of_its_spin_eV": 0.0}, "ground_state": {"method": "r²SCAN+U+rVV10", "program": "dft", "energy_above_hull_meV_per_atom": 30, "magnetic_order": "antiferromagnetic"}, "notes_on_the_results": {"notes": ["Electrons: 15.1 mₑ along b, 41.1 at 4° from the normal to the bc plane and 94 at 4° from c, with a harmonic mean of 29.6. Their density-of-states mass, with all bands and valleys, is 12.0 mₑ. At the edge's own wavevector, the next band of its spin lies 0.02 eV higher. Among the states within 0.1 eV of the edge, that vertical distance falls to zero.", "The magnetic cell is twice as large as the crystal's primitive cell. That folds the bands, so the next band can be the same one, brought from another wavevector.", "The remaining notes are on the crystal's structure and ground state.", "The spins lie 7.0 Å or more apart and hardly couple, so they would be paramagnetic at all but the lowest temperatures."], "on_the_method": {"known_error": "We have no test on magnets or on bands as narrow as its electrons' and holes', whose masses depend strongly on the functional and the U, and whose real carriers often hop as small polarons."}}, "run_times": {"this_property": ["r²SCAN+U+rVV10 single point with band energies, 8 runs (40 atoms, 36 k-points, spin-polarised): from 74 s (bands at 20 k-points) to 8.3 min (bands at 160 k-points) on 16 vCPUs (Intel Xeon), summing to 32 min.", "BoltzTraP2, band interpolation and Boltzmann transport (40 atoms, 16 bands, 395 irreducible k-points): 10 s on 4 vCPUs (AMD EPYC).", "Together these used 8.6 vCPU-hours."]}}